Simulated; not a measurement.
{"material": "A free film of polar orthorhombic (Pca2₁) HfO2 with (100) faces, 6 layers of cations thick, at its crystal's own lattice, with 2 × (HF taken up) on each face of the cell", "series": ["A free film of polar orthorhombic (Pca2₁) HfO2 with (100) faces, 6 layers of cations thick, at its crystal's own lattice, with both faces ended alike. What changes is the ending.", "A free film of HfO2 with faces that come from the fluorite cube's {100}, 6 layers of cations thick, at its crystal's own lattice, with 2 × (HF taken up) on each face of the cell. What changes is the phase and its face.", "A free film of polar orthorhombic (Pca2₁) HfO2 with (100) faces, 6 layers of cations thick, at its crystal's own lattice, with n × (HF taken up) on each face of the cell. What changes is the number n.", "A free film of a compound in the phase polar orthorhombic (Pca2₁) with (100) faces, 6 layers of cations thick, at its crystal's own lattice, with 2 × (HF taken up) on each face of the cell. What changes is the compound."], "method": "Plane-wave PAW DFT in VASP 6.6.1, with static nuclei and a 600 eV cutoff, on a neutral periodic film of Hf12O24F4H4 with 14 Å of vacuum and a dipole correction. It was cut from the crystal's r²SCAN+rVV10 structure (indexed on a cell of 5.225, 5.015 and 5.038 Å at 90.0°, 90.0° and 90.0°), with a face of 5.015 × 5.038 Å at 90.0°. Energies are on a 2×2 k-mesh that is shifted off Γ. Levels are on a 2×2 one with Γ, which can miss a band's edge, and so are HSE06's energies, as differences from r²SCAN+rVV10's. One-shot HSE06 is HSE06's energy and levels on r²SCAN+rVV10's orbitals, without self-consistency. There is no vibrational energy, substrate or electrode. The learned potential PET-MAD, with an electrostatic term of ours, relaxed 483 arrangements of a face on 1 cut of the crystal, with the inside held, and then 47 whole films. With its steps, r²SCAN+rVV10 relaxed 3 structures, and this is the lowest that keeps the phase. The others ended +0.03 and +0.09 eV from it. No larger cell was searched, and no other phase unless the film fell into it. Every atom was free, with no symmetry. The other functionals' values are single points on that structure and on its crystal's. By our own marks, a film keeps its phase if at most a twentieth of its middle layers' bonds break, as few are new, and as vectors they lie within 0.35 Å of the crystal's on average. A bond that moves by over 1.2 Å counts as broken.", "known_errors": ["We have no measured energy for this sort of ending.", "The crystals' ionisation energies in HSE06, one-shot or self-consistent, against 9 from photoemission on oxides and GaN: 7% off on average (our mark is 10%), and 3 are too large in size; the changes between them are 71% off (mark 50%), and 24 of 27 go the right way. This missed our marks.", "A search with twice the effort, from another seed, found a lower form, by over 0.02 J/m², in 3 of 34 films with an ending or moved ions that keep their phase. The largest gain was 0.09 J/m², or 8% of their mean surface energy.", "The records give the forms so found, but a film with no such start may have missed as much.", "With hydrogen on the faces, the levels depend on which of several nearly tied arrangements is lowest. In 33 of our first 94 watered films with several forms, those within 0.1 eV of each other differed by over 0.5 eV in the vacuum's step, and by up to 1.9 eV, or 30% of an ionisation energy.", "In PBEsol, Quantum ESPRESSO's energies for each area differ from VASP's by 1.1% on average, in 82 of our bare films.", "On average over the 348 of our bare HfO2 films that had both, one-shot HSE06 differs from self-consistent HSE06 by 0.3% in the energy for each area, +0.05 eV (+0.6%) in the ionisation energy and +0.13 eV (+2.5%) in the gap.", "Another code, our DFT code, with its own PAW files, puts the polar, antipolar and tetragonal crystals' r²SCAN+rVV10 energies over the monoclinic's within 2.1 meV per cation of VASP's, and within 3.5%."], "doubts": ["Some of these results are doubtful; see the notes after them."], "thickness_at_the_crystal's_density_nm": 1.57, "r²SCAN+rVV10_phase": "Of the 42 bonds that its middle has as cut, it has broken 0, and it has made 0 new. As vectors they lie 0.01 Å from the crystal's. The coordination there is 6.8. So it keeps its phase.", "energies": {"about": "The film's energy over that of its crystal and the gases, for the area of its two faces, so it's their mean. The cell takes up 4 HF, as free molecules at 0 K.", "surface_energy_J_per_m2": {"r²SCAN+rVV10": -0.846, "r²SCAN": -0.945, "PBEsol": -0.831, "LDA": -1.076, "one-shot HSE06": -0.813, "HSE06": -0.817}, "the_compound's_usual_phase": "monoclinic (P2₁/c)", "the_film's_energy_over_that_phase's_crystal_and_the_gases_meV_per_cation": {"r²SCAN+rVV10": -177.5, "r²SCAN": -186.6, "PBEsol": -158.5, "LDA": -234.3, "one-shot HSE06": -141.7, "HSE06": -142.3}, "its_own_crystal's_part_of_that_meV_per_cation": {"r²SCAN+rVV10": 44.8, "r²SCAN": 61.7, "PBEsol": 60.0, "LDA": 48.6, "one-shot HSE06": 71.9, "HSE06": 72.4}, "coverage": "7.92 × (HF taken up) per nm²", "energy_of_the_change_from_the_bare_film_eV": {"for": "each (HF taken up)", "r²SCAN+rVV10": -2.233, "r²SCAN": -2.087, "PBEsol": -1.943, "LDA": -2.356, "one-shot HSE06": -1.848, "HSE06": -1.846, "methods_agree_on_the_sign": "yes"}}, "r²SCAN+rVV10_stress": {"about": "The film's stress beyond its crystal's, as the mean of its two faces. It's positive where a face would shrink, and x is along the cell's first axis.", "surface_stress_N_per_m": {"xx": 0.06, "yy": -1.93, "xy": 0.5}}, "r²SCAN+rVV10_polarisation": {"cations'_mean_shift_against_the_anions_along_x_y_and_the_normal_A": {"in_the_crystal": [0.0, -0.287, 0.0], "in_the_film's_middle": [0.001, -0.288, 0.0]}, "about_that_shift": "The film's is the crystal's, plus the mean change in each middle cation's offset from the centre of the 8 anions that are its nearest in the unstrained crystal.", "that_shift_in_the_middle_along_the_crystal's_as_percent_of_it": 100}, "levels_eV": {"the_top's_vacuum_over_the_bottom's": {"r²SCAN+rVV10": 0.0, "r²SCAN": 0.0, "PBEsol": 0.0, "LDA": 0.0, "HSE06": 0.0}, "about_the_edges": "Against the vacuum beside each face. The film's own edges are its last filled and first empty levels, wherever in the film they lie. The crystal's edges are those of the bulk, placed by the mean potential at the middle layers' cations, so they leave out surface states and confinement.", "the_film's_own_edges": {"r²SCAN+rVV10": {"top": {"ionisation_energy": 7.7, "electron_affinity": 2.67}, "bottom": {"ionisation_energy": 7.7, "electron_affinity": 2.67}, "gap": 5.03}, "one-shot HSE06": {"top": {"ionisation_energy": 8.46, "electron_affinity": 2.18}, "bottom": {"ionisation_energy": 8.46, "electron_affinity": 2.17}, "gap": 6.29}, "HSE06": {"top": {"ionisation_energy": 8.52, "electron_affinity": 2.32}, "bottom": {"ionisation_energy": 8.51, "electron_affinity": 2.31}, "gap": 6.2}}, "the_crystal's_edges": {"r²SCAN+rVV10": {"top": {"ionisation_energy": 7.59, "electron_affinity": 2.6}, "bottom": {"ionisation_energy": 7.59, "electron_affinity": 2.6}, "gap": 4.99}, "one-shot HSE06": {"top": {"ionisation_energy": 8.35, "electron_affinity": 2.1}, "bottom": {"ionisation_energy": 8.34, "electron_affinity": 2.1}, "gap": 6.24}, "HSE06": {"top": {"ionisation_energy": 8.4, "electron_affinity": 2.25}, "bottom": {"ionisation_energy": 8.4, "electron_affinity": 2.25}, "gap": 6.15}}, "change_in_the_crystal's_ionisation_energy_from_the_bare_film_as_the_faces'_mean": {"r²SCAN+rVV10": -0.45, "one-shot HSE06": -0.46, "HSE06": -0.39, "methods_agree_on_the_sign": "yes"}}, "r²SCAN+rVV10_structure": {"about": "Coordinations are Hoppe's effective ones, with their weighted bond lengths. An anion's charge is Bader's, with its hydrogens'. A face's anions are those down to 1.2 Å under its outer layer of cations.", "space_group_within_0.05_A": "Pc", "its_cut_leaves_two_like_faces": true, "the_crystal": {"coordination": 6.8, "bond_A": 2.131, "bader_charge_e": 2.66, "anions": ["4 O on 3 cations at 2.10 Å, -1.32 e", "4 O on 4 cations at 2.17 Å, -1.34 e"]}, "layers_of_cations_from_the_top": {"coordination": [6.8, 6.8, 6.8, 6.8, 6.8, 6.8], "bond_A": [2.106, 2.132, 2.131, 2.131, 2.132, 2.106], "bader_charge_e": [2.71, 2.66, 2.66, 2.66, 2.66, 2.71]}, "spacings_between_them_A": [2.623, 2.612, 2.612, 2.612, 2.623], "their_changes_from_the_crystal's_percent": [0.4, 0.0, 0.0, 0.0, 0.4], "each_face's_anions_and_any_foreign_ones_inside": {"top": ["1 F on 1 cation at 1.98 Å, -0.74 e", "1 F on 2 cations at 2.12 Å, -0.77 e", "1 O on 3 cations at 2.12 Å, -1.33 e", "2 OH on 2 cations at 2.11 Å, -0.63 e"], "bottom": ["1 F on 1 cation at 1.98 Å, -0.74 e", "1 F on 2 cations at 2.12 Å, -0.77 e", "1 O on 3 cations at 2.12 Å, -1.33 e", "2 OH on 2 cations at 2.11 Å, -0.63 e"]}, "cell_A": [[5.015, 0.0, 0.0], [0.0, 5.038, 0.0], [0.0, 0.0, 31.0]], "fractional_positions": {"H": "0.4397 0.8770 0.7737; 0.7370 0.3654 0.7635; 0.7367 0.8645 0.2365; 0.4393 0.3763 0.2263", "F": "0.0667 0.2055 0.7724; 0.0914 0.6356 0.7294; 0.0910 0.1348 0.2706; 0.0659 0.7043 0.2276", "O": "0.5074 0.9685 0.7488; 0.6043 0.4700 0.7481; 0.9369 0.1141 0.6894; 0.4490 0.5046 0.6699; 0.4680 0.0043 0.6662; 0.9265 0.6151 0.6481; 0.0751 0.1157 0.6043; 0.5451 0.5011 0.5865; 0.5434 0.0012 0.5819; 0.0766 0.6158 0.5642; 0.9300 0.1158 0.5201; 0.4619 0.5011 0.5024; 0.4618 0.0011 0.4976; 0.9299 0.6157 0.4799; 0.0764 0.1156 0.4358; 0.5433 0.5009 0.4181; 0.5449 0.0008 0.4135; 0.0749 0.6154 0.3957; 0.9262 0.1147 0.3519; 0.4677 0.5038 0.3338; 0.4487 0.0041 0.3301; 0.9366 0.6135 0.3107; 0.6039 0.9692 0.2519; 0.5069 0.4677 0.2512", "Hf": "0.2759 0.2538 0.7189; 0.7284 0.7530 0.7031; 0.7363 0.2526 0.6322; 0.2709 0.7521 0.6206; 0.2712 0.2514 0.5477; 0.7351 0.7512 0.5366; 0.7350 0.2512 0.4634; 0.2711 0.7512 0.4523; 0.2706 0.2518 0.3794; 0.7361 0.7521 0.3678; 0.7281 0.2524 0.2969; 0.2756 0.7531 0.2811"}}, "notes_on_the_results": {"doubts": ["The bare film that its change counts from is only metastable, 0.06 J/m² over one that has left the phase, in r²SCAN+rVV10."]}, "run_times": ["a crystal's r²SCAN+rVV10 relaxation in VASP, with steps from PET-MAD (12 atoms): 430 s on 8 vCPUs (AMD EPYC).", "a search of the faces with the learned potential PET-MAD, 5 runs (36 to 44 atoms): 100 to 260 s each on 16 vCPUs (AMD EPYC, Intel Xeon).", "a film's r²SCAN+rVV10 relaxation in VASP, with steps from PET-MAD, 5 runs (36 to 44 atoms): 474 to 957 s each on 16 vCPUs (AMD EPYC, Intel Xeon).", "relaxations with the learned potential PET-MAD, 3 runs (36 to 44 atoms): 21 to 57 s each on 8 vCPUs (AMD EPYC, Intel Xeon).", "a film's single points in VASP, in r²SCAN+rVV10, r²SCAN, PBEsol and the LDA, with Bader's charges by critic2, 2 runs (36 to 44 atoms): 396 to 576 s each on 16 vCPUs (AMD EPYC, Intel Xeon).", "a film's one-shot HSE06 single point in VASP, after one in r²SCAN+rVV10, 2 runs (36 to 44 atoms): 398 to 450 s each on 16 vCPUs (AMD EPYC).", "a film's HSE06 single point in VASP, after one in r²SCAN+rVV10, 2 runs (36 to 44 atoms): 1,683 to 2,983 s each on 32 vCPUs (AMD EPYC, Intel Xeon).", "a crystal's single points in VASP, in r²SCAN+rVV10, r²SCAN, PBEsol and the LDA, with Bader's charges by critic2, 2 runs (12 atoms): 174 to 257 s each on 8 vCPUs (AMD EPYC).", "a crystal's one-shot HSE06 single point in VASP, after one in r²SCAN+rVV10, 3 runs (12 atoms): 95 to 135 s each on 8 vCPUs (AMD EPYC).", "a crystal's HSE06 single point in VASP, after one in r²SCAN+rVV10 (12 atoms): 544 s on 16 vCPUs (AMD EPYC).", "a crystal's HSE06 single point in VASP, after one in r²SCAN+rVV10, 2 runs (12 atoms): 583 to 599 s each on 32 vCPUs (AMD EPYC).", "a crystal's r²SCAN+rVV10 relaxation in VASP, with steps from PET-MAD (12 atoms): 473 s on 16 vCPUs (AMD EPYC).", "a crystal's single points in VASP, in r²SCAN+rVV10, r²SCAN, PBEsol and the LDA, with Bader's charges by critic2 (12 atoms): 176 s on 16 vCPUs (AMD EPYC).", "a molecule's r²SCAN+rVV10 relaxation in VASP, and its single points in the other functionals (2 atoms): 496 s on 16 vCPUs (AMD EPYC)."]}